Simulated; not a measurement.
{"material": "amorphous SiO₂/largely crystalline HfO₂ with an oxide layer of 50% Ga and 50% Gd", "family": "dipole layers between amorphous silica and largely crystalline hafnia", "design": {"dopant": "Ga", "codopant": "Gd", "share": 50}, "added_cations_1e14_per_cm2": {"Ga": 3.63, "Gd": 3.63}, "method": "Learned potentials made this structure. NEP89 quenched the two films, and PET-MAD relaxed them, and then, with every mass set to 25 u, melted the middle of the stack at 5000 K, held it at 3200 K for 4.5 ps, cooled it to 1400 K in 9 ps and then to 100 K, and relaxed it. r²SCAN in VASP at 420 eV (PAW, Γ point, dipole correction) then relaxed it for up to 12 steps, towards 0.12 eV/Å. Atoms tagged 0 stayed where the potentials put them, and those tagged 2 moved as one body. A threshold shift is the vacuum step of a blank, which is the same stack with a layer of HfO₂, less this stack's. The learned potential is poor for open 4f shells, so it melted Y in place of Gd, and only the DFT relaxation tells the two apart. There Gd is trivalent, with its 4f electrons held in the core, so their levels are left out of the gap. Our DFT code has no PAW file of Eu, Gd or Yb with 4f in the core, so VASP calculated these cells. The undoped ones are our DFT code's.", "check_against_measurements": "This method missed its check: for six elements, differences between mean shifts were 0.32 V off, where 0.25 was allowed and predicting no change gives 0.44. That supports a large change's direction, and not its size. The other quantities are unchecked. No measured shift was compared for Ga. Measured with Gd alone, in other stacks: about −0.35 V from a cap of unknown dose, though +0.11 V without the gate's silicon overlayer (Caraveo-Frescas et al., Applied Physics Letters, 2012).", "limits": "There is no silicon channel, gate metal or fixed charge, and the layer was put at the interface by hand. The potentials have no explicit long-range electrostatics. PET-MAD's energies favour large dipoles more than r²SCAN's do, so it probably exaggerates differences between layers. The slab's free faces can set its gap. The melt's height is fixed by an assumed volume for each oxide, which the added thickness mostly repeats.", "note": "This is one small glass. Its step scatters from glass to glass by 0.6 to 1.2 V, depending on the layer, so only the mean of many is a prediction. A state's shares are of its weight inside VASP's PAW spheres, and another division would give other shares.", "zero_of_the_shifts": "The blank only adds HfO₂ to HfO₂, which should shift nothing, yet its vacuum step lies 0.26 ± 0.05 V from that of the stack with no layer, for an unknown cause. So the zero of these shifts is unsure by about that much, and those from the blank were mostly more negative than the measured ones. This layer's mean shift is negative from the blank and positive from the stack with no layer, so the calculation doesn't show which way it moves a threshold.", "threshold_shift_of_all_cells_V": {"mean": -0.247, "standard_error": 0.072, "cells": 127, "mean_from_the_stack_with_no_layer": 0.017}, "r2SCAN": {"vacuum_step_hafnia_less_silica_eV": -2.114, "slab_gap_eV": 3.903, "highest_filled_state_shares": {"O": 0.93, "Si": 0.0, "Hf": 0.0, "Ga": 0.0, "Gd": 0.07}, "lowest_empty_state_shares": {"O": 0.14, "Si": 0.0, "Hf": 0.85, "Ga": 0.0, "Gd": 0.0}, "threshold_shift_V": 0.191, "largest_force_left_eV_per_angstrom": 0.07, "dopants": {"Ga": {"effective_coordination_number": 3.85, "oxygen_bond_angstrom": 1.859, "share_of_its_oxygens_on_Si": 0.31, "share_of_its_oxygens_on_Hf": 0.75}, "Gd": {"effective_coordination_number": 5.44, "oxygen_bond_angstrom": 2.309, "share_of_its_oxygens_on_Si": 0.41, "share_of_its_oxygens_on_Hf": 0.53}}, "Si_O_Si_bridges": 40, "oxygens_on_one_Si": 16, "O_O_bonds": 0}, "structure_from_the_learned_potentials": {"cell_angstrom": [10.5, 10.5, 29.0], "elements": "O O O O O Si O Si O O O O Si O Si O Si O Si O O O O Si O Si Si Si O Si O O O Si O Si Si O Si Si O O Si O O Si O Si O O O O O O O Si Si O O O O Si O O O O O O Si O O Si O O O O Hf O Hf Hf Hf Hf O O O O O O O Hf O O O O O O Hf O Hf Hf O O O O O O Hf O O O O Hf O Hf O O O Hf O Hf O O O O Hf O O O O O Hf Hf Hf O O Hf Hf O O Hf O Hf Hf Hf O O Ga O O O Ga Gd Ga Gd O O O O Gd Gd O O Ga O", "tags": "11101000101010011001111111101001000111111101001000110011101000000100001011211122222121222121112122121111212211212121222222112212221211111211211211111111111111111111", "positions_angstrom": [[5.12, 1.27, 10.577], [2.414, 7.644, 9.858], [6.109, 3.659, 11.084], [7.817, 4.798, 8.067], [9.525, 4.973, 10.016], [1.522, 1.25, 6.316], [5.402, 3.393, 7.81], [4.64, 0.647, 6.447], [3.712, 8.218, 17.785], [2.52, 8.545, 5.496], [4.055, 4.569, 9.891], [1.077, 5.396, 6.797], [4.624, 0.133, 9.494], [9.558, 6.74, 8.028], [8.636, 4.002, 6.911], [9.42, 1.087, 9.446], [1.678, 7.081, 11.185], [3.071, 0.876, 6.202], [10.462, 2.067, 8.67], [2.674, 7.36, 12.43], [0.385, 9.111, 13.809], [7.616, 6.677, 9.892], [5.173, 9.196, 10.104], [6.164, 2.132, 11.532], [7.752, 1.75, 11.474], [0.259, 9.3, 12.202], [6.313, 9.276, 11.261], [1.106, 8.886, 6.214], [4.171, 4.448, 12.739], [4.436, 5.568, 5.815], [0.708, 10.421, 5.753], [0.688, 3.004, 9.833], [4.964, 9.688, 5.814], [10.241, 6.297, 6.609], [1.336, 2.779, 5.711], [7.26, 9.422, 16.3], [4.878, 4.698, 11.318], [5.471, 9.878, 12.558], [9.358, 1.354, 18.667], [8.617, 0.56, 10.758], [5.581, 6.152, 11.422], [8.101, 5.687, 12.401], [2.011, 4.146, 6.343], [9.506, 10.286, 11.842], [1.316, 8.785, 7.84], [4.153, 4.334, 8.295], [1.424, 5.474, 10.926], [5.995, 3.208, 6.286], [0.04, 7.7, 5.831], [4.352, 5.691, 7.436], [0.223, 7.807, 11.463], [5.785, 8.661, 16.308], [7.597, 3.036, 6.18], [9.241, 5.176, 5.941], [3.05, 10.243, 9.358], [0.307, 4.32, 10.706], [7.158, 6.551, 11.448], [9.753, 3.099, 7.652], [7.104, 8.074, 11.97], [5.626, 4.54, 5.421], [3.855, 8.33, 7.735], [4.02, 8.399, 6.105], [4.667, 7.1, 5.369], [5.421, 1.825, 5.682], [1.115, 1.322, 7.861], [7.43, 10.052, 10.362], [2.792, 3.655, 7.696], [5.012, 0.698, 8.032], [2.661, 8.774, 8.757], [3.067, 4.83, 5.301], [10.016, 0.119, 17.87], [8.626, 5.834, 8.997], [9.112, 0.529, 20.073], [10.028, 5.9, 14.993], [2.19, 1.936, 23.698], [5.56, 2.727, 16.527], [3.984, 4.302, 19.609], [2.182, 0.256, 19.944], [7.44, 8.334, 23.271], [2.189, 5.747, 22.175], [0.44, 8.335, 23.273], [0.44, 3.083, 23.273], [7.44, 6.86, 21.882], [0.732, 5.189, 17.91], [0.439, 9.585, 21.688], [3.183, 8.556, 14.808], [0.441, 1.612, 21.883], [5.691, 7.188, 23.697], [0.44, 4.335, 21.69], [5.435, 6.92, 17.49], [9.188, 9.628, 23.644], [5.142, 5.774, 15.682], [7.291, 0.048, 15.135], [7.528, 4.112, 14.864], [9.189, 1.936, 23.696], [9.187, 8.37, 19.712], [3.941, 8.333, 23.274], [7.439, 1.611, 21.882], [3.747, 9.602, 19.565], [5.689, 5.747, 22.175], [9.193, 4.901, 19.909], [2.165, 5.48, 20.044], [6.854, 5.272, 17.738], [2.181, 4.451, 14.232], [2.19, 7.187, 23.699], [7.248, 10.294, 17.763], [5.689, 0.498, 22.172], [9.19, 7.186, 23.698], [5.758, 0.159, 20.045], [2.083, 0.2, 16.96], [3.938, 4.333, 21.692], [2.118, 6.814, 18.22], [7.439, 9.584, 21.687], [1.034, 4.602, 15.921], [3.938, 9.583, 21.689], [0.676, 8.138, 17.714], [2.187, 9.628, 23.647], [2.189, 0.498, 22.173], [0.44, 6.861, 21.884], [9.19, 0.499, 22.172], [5.69, 1.938, 23.697], [5.689, 4.379, 23.649], [3.931, 5.672, 18.147], [5.737, 5.422, 20.131], [7.44, 3.083, 23.273], [3.94, 1.611, 21.884], [4.346, 0.544, 14.88], [3.939, 6.86, 21.887], [7.438, 4.334, 21.69], [2.187, 4.378, 23.65], [7.299, 4.304, 19.493], [9.19, 5.748, 22.174], [7.445, 9.272, 19.62], [8.009, 2.331, 18.513], [10.344, 3.286, 14.763], [0.363, 9.34, 19.333], [5.999, 1.502, 18.102], [9.189, 4.377, 23.646], [5.59, 3.005, 19.366], [3.677, 9.74, 16.306], [5.69, 9.629, 23.646], [0.589, 4.158, 19.586], [9.025, 4.656, 13.835], [3.94, 3.083, 23.274], [8.449, 8.382, 16.252], [4.407, 0.336, 17.972], [5.985, 0.427, 14.0], [2.262, 3.035, 16.402], [2.019, 6.414, 16.061], [2.5, 3.008, 19.166], [6.331, 4.389, 16.139], [10.468, 8.008, 15.617], [1.118, 2.987, 13.435], [3.891, 2.828, 14.511], [6.108, 7.96, 19.088], [1.572, 10.018, 11.635], [5.716, 2.03, 13.112], [2.166, 8.219, 19.753], [3.425, 6.344, 14.207], [3.045, 9.902, 13.057], [0.117, 2.422, 18.605], [2.376, 1.717, 13.42], [1.936, 1.83, 17.772], [10.422, 3.79, 12.232]]}, "structure_after_r2SCAN": {"cell_angstrom": [10.5, 10.5, 29.0], "elements": "O O O O O Si O Si O O O O Si O Si O Si O Si O O O O Si O Si Si Si O Si O O O Si O Si Si O Si Si O O Si O O Si O Si O O O O O O O Si Si O O O O Si O O O O O O Si O O Si O O O O Hf O Hf Hf Hf Hf O O O O O O O Hf O O O O O O Hf O Hf Hf O O O O O O Hf O O O O Hf O Hf O O O Hf O Hf O O O O Hf O O O O O Hf Hf Hf O O Hf Hf O O Hf O Hf Hf Hf O O Ga O O O Ga Gd Ga Gd O O O O Gd Gd O O Ga O", "tags": "11101000101010011001111111101001000111111101001000110011101000000100001011211122222121222121112122121111212211212121222222112212221211111211211211111111111111111111", "positions_angstrom": [[5.107, 1.268, 10.551], [2.412, 7.604, 9.814], [6.141, 3.65, 11.035], [7.817, 4.798, 8.067], [9.516, 4.956, 10.007], [1.522, 1.25, 6.316], [5.402, 3.393, 7.81], [4.64, 0.647, 6.447], [3.766, 8.094, 17.65], [2.52, 8.545, 5.496], [4.06, 4.576, 9.886], [1.077, 5.396, 6.797], [4.614, 0.125, 9.477], [9.558, 6.74, 8.028], [8.636, 4.002, 6.911], [9.423, 1.07, 9.419], [1.648, 7.049, 11.118], [3.071, 0.876, 6.202], [10.462, 2.067, 8.67], [2.632, 7.356, 12.363], [0.462, 9.121, 13.684], [7.615, 6.674, 9.895], [5.154, 9.171, 10.058], [6.167, 2.12, 11.485], [7.744, 1.715, 11.415], [0.223, 9.27, 12.085], [6.308, 9.255, 11.196], [1.106, 8.886, 6.214], [4.19, 4.384, 12.69], [4.436, 5.568, 5.815], [0.708, 10.421, 5.753], [0.7, 2.987, 9.822], [4.964, 9.688, 5.814], [10.241, 6.297, 6.609], [1.336, 2.779, 5.711], [7.27, 9.312, 16.147], [4.906, 4.679, 11.286], [5.463, 9.87, 12.474], [9.386, 1.225, 18.497], [8.594, 0.523, 10.693], [5.597, 6.136, 11.452], [8.124, 5.696, 12.402], [2.011, 4.146, 6.343], [9.442, 10.228, 11.794], [1.316, 8.785, 7.84], [4.153, 4.334, 8.295], [1.42, 5.438, 10.898], [5.995, 3.208, 6.286], [0.04, 7.7, 5.831], [4.352, 5.691, 7.436], [0.179, 7.757, 11.388], [5.788, 8.562, 16.15], [7.597, 3.036, 6.18], [9.241, 5.176, 5.941], [3.041, 10.246, 9.351], [0.298, 4.298, 10.679], [7.172, 6.554, 11.453], [9.753, 3.099, 7.652], [7.107, 8.083, 11.951], [5.626, 4.54, 5.421], [3.855, 8.33, 7.735], [4.02, 8.399, 6.105], [4.667, 7.1, 5.369], [5.421, 1.825, 5.682], [1.115, 1.322, 7.861], [7.408, 10.024, 10.27], [2.792, 3.655, 7.696], [5.012, 0.698, 8.032], [2.661, 8.774, 8.757], [3.067, 4.83, 5.301], [10.035, -0.012, 17.692], [8.626, 5.834, 8.997], [9.158, 0.397, 19.905], [10.065, 5.81, 14.896], [2.232, 1.775, 23.513], [5.587, 2.603, 16.406], [4.027, 4.176, 19.439], [2.219, 0.121, 19.786], [7.482, 8.173, 23.086], [2.23, 5.587, 21.991], [0.481, 8.174, 23.089], [0.482, 2.922, 23.088], [7.482, 6.7, 21.698], [0.753, 5.087, 17.773], [0.481, 9.424, 21.504], [3.141, 8.472, 14.721], [0.482, 1.451, 21.698], [5.732, 7.028, 23.512], [0.482, 4.174, 21.506], [5.47, 6.803, 17.324], [9.229, 9.467, 23.46], [5.204, 5.674, 15.552], [7.317, -0.028, 15.02], [7.566, 3.97, 14.737], [9.23, 1.775, 23.512], [9.24, 8.258, 19.54], [3.982, 8.173, 23.089], [7.48, 1.45, 21.698], [3.781, 9.468, 19.4], [5.731, 5.586, 21.99], [9.228, 4.758, 19.749], [2.208, 5.345, 19.878], [6.903, 5.15, 17.598], [2.154, 4.364, 14.111], [2.231, 7.026, 23.514], [7.27, 10.167, 17.614], [5.73, 0.337, 21.988], [9.231, 7.026, 23.514], [5.811, 0.011, 19.883], [2.11, 0.069, 16.848], [3.979, 4.172, 21.507], [2.166, 6.689, 18.068], [7.481, 9.424, 21.502], [1.04, 4.515, 15.802], [3.979, 9.423, 21.505], [0.72, 8.008, 17.584], [2.229, 9.468, 23.462], [2.23, 0.338, 21.989], [0.482, 6.701, 21.699], [9.231, 0.338, 21.987], [5.731, 1.777, 23.513], [5.73, 4.218, 23.464], [3.98, 5.555, 17.997], [5.771, 5.279, 19.964], [7.481, 2.922, 23.089], [3.981, 1.45, 21.699], [4.353, 0.462, 14.813], [3.981, 6.699, 21.702], [7.479, 4.174, 21.505], [2.228, 4.217, 23.465], [7.333, 4.172, 19.325], [9.231, 5.587, 21.99], [7.499, 9.139, 19.446], [8.033, 2.196, 18.363], [10.337, 3.191, 14.709], [0.41, 9.22, 19.164], [6.025, 1.372, 17.961], [9.231, 4.216, 23.462], [5.62, 2.876, 19.209], [3.706, 9.626, 16.18], [5.732, 9.468, 23.462], [0.627, 4.036, 19.417], [9.054, 4.577, 13.749], [3.981, 2.922, 23.09], [8.437, 8.246, 16.088], [4.435, 0.221, 17.845], [5.988, 0.39, 13.921], [2.282, 2.944, 16.285], [2.077, 6.292, 15.956], [2.523, 2.898, 19.028], [6.372, 4.266, 16.011], [10.503, 7.95, 15.478], [1.095, 2.873, 13.365], [3.894, 2.765, 14.448], [6.203, 7.815, 18.899], [1.504, 9.987, 11.46], [5.731, 2.011, 13.063], [2.212, 8.095, 19.595], [3.453, 6.255, 14.08], [2.977, 9.843, 12.939], [0.142, 2.3, 18.453], [2.373, 1.62, 13.33], [1.961, 1.711, 17.639], [10.4, 3.736, 12.188]]}, "run_times": ["melt and quench of 2 cells with the learned potential PET-MAD, 64 runs (164 atoms): 2,057 to 6,006 s each on 4 vCPUs (AMD EPYC, Intel Xeon).", "r²SCAN relaxation in VASP, 128 runs (164 atoms): 803 to 10,857 s each on 16 vCPUs (AMD EPYC, Intel Xeon).", "HSE06 single point in VASP, 4 runs (164 atoms): 1,574 to 2,315 s each on 16 vCPUs (AMD EPYC, Intel Xeon)."]}